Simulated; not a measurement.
{"formula": "SmCuSn", "space_group": "P6_3mc", "property": "Bader charges", "method": {"name": "r²SCAN, with Bader's analysis of the density", "program": "our DFT code", "known_error": "In our tests on ten compounds of lanthanides with 4f in the core, our DFT code's charge on the lanthanide was 0.03 to 0.08 e higher than VASP's, and no other element's differed by more."}, "notes": ["A Bader charge is not an oxidation state: in a salt it's usually smaller, and in an alloy it also counts how the atoms share the space.", "Our own script averages the atoms' charges, and gives any maximum of the density on a bond between two like atoms of a non-metal or metalloid to those atoms.", "Electrons between the atoms, as in an electride, count as an atom's unless the density has a maximum there.", "The values leave out spin–orbit coupling.", "The remaining notes are on the crystal's structure and ground state.", "Sm is calculated as trivalent, with its 4f electrons held in the core, so their moment and levels are left out. Its PAW file is pslibrary's, regenerated with an added f projector that was set by agreement with VASP.", "The ground state's values with spin–orbit coupling are our DFT code's without it, plus the changes that VASP finds in r²SCAN, since our DFT code can't add it with our PAW files that hold 4f electrons in the core."], "values": {"mean_charges_e": {"Sm": 1.47, "Cu": -0.57, "Sn": -0.91}, "mean_basin_volumes_Å3": {"Sm": 19.5, "Cu": 18.6, "Sn": 29.1}}, "structure": {"cell": {"a": 4.553, "c": 7.491}, "sites": [["Sm", "2a", 0, 0, 0], ["Cu", "2b", "1/3", "2/3", 0.1835], ["Sn", "2b", "1/3", "2/3", 0.7686]], "relaxed_in": "r²SCAN", "starting_structure": "a calculated one from the Materials Project"}, "ground_state": {"method": "r²SCAN", "program": "our DFT code", "energy_above_hull_meV_per_atom": 12, "magnetic_order_without_4f_moments": "none"}, "notes_on_the_results": {"notes": ["The remaining notes are on the crystal's structure and ground state.", "The crystal lies 12 meV per atom above another structure of this formula, one built by analogy with a form of SmAuSn, in space group F-43m."]}, "run_times": {"this_property": ["Our DFT code, r²SCAN single point with Bader charges (6 atoms, 847 k-points): 23 s on 4 vCPUs (AMD EPYC)."]}}